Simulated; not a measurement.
{"material": "amorphous Ge₁₇Ag₅Se₅₀S₂₈", "nominal_atomic_percent": {"Ag": 5.0, "Ge": 17.0, "S": 28.0, "Se": 50.0}, "how_its_cells_were_made": "The learned potential PET-MAD-S 1.6 cooled 6 melts of about 100 atoms (starting temperature 1100 to 1300 K) at 13 to 15 K/ps, under 1 GPa and with its pressure corrected to DFT's, to 45% of their starting temperature, and then to 300 K in a few ps. VASP, in r²SCAN+rVV10 without spin, then relaxed each glass's atoms and volume at 0 K. The melts were cooled under a load, which was chosen to bring six trial glasses near their measured densities. So fast a quench leaves more disorder than a real glass has, and the composition may really crystallise or unmix.", "cells": 6, "density": {"method": "The volume that VASP's r²SCAN+rVV10 gave after the learned potential's quench.", "known_error": "It was about 4% under the measured density in 32 chalcogenide glasses and films.", "g_per_cm3": 3.91}, "thermal_conductivity": {"method": "Calculated by the harmonic theory of Allen and Feldman, in r²SCAN+rVV10 without spin, by our plane-wave PAW DFT code. That relaxed each cell's atoms again at its volume, to 0.003 eV/Å, and found its force constants by perturbation theory, at 420 eV and Γ. They were interpolated to 4×4×4 wavevectors, with the long-ranged forces of the Born charges. Those forces are left out in cell 4, where the filled and empty levels at that k-point, which may be a defect's, lie within 0.5 eV, and the levels there are smeared by 0.05 eV. A mode's diffusivity sums its couplings to the others by the heat flux, and we gave that sum's delta function a Gaussian's standard deviation of 0.43 to 0.46 meV, which is four spacings of the lower half of the modes. The modes have Bose–Einstein statistics, and the structure is frozen at every temperature. Anharmonicity, the long free paths of sound waves, any electrons' heat and a film's interfaces are left out.", "known_error": "It usually reads low, and it failed its check on changes. For about 35 chalcogenide glasses and films at room temperature, it gave a median of about 0.75 of the measured value, and 0.6 to 1.15 for eight in ten. Most bulk selenides read about 0.7, as did Ge₂Sb₂Te₅, the best-measured film, while one laboratory's films and two Te-rich glasses mostly read high. It followed the changes among bulk Ge–Ga–Se glasses, but among like tellurides it did worse than assuming none. Other temperatures are unchecked, and many such glasses soften or crystallise below 600 K.", "numerical_tests": "In tests on about ten chalcogenide cells, another k-point moved the value at 300 K by up to 4%, and the recommended 500 eV by about 1% at most. Leaving out the Born charges' forces lowered it by 2 to 6%. VASP's force constants, with our own sum, gave 7% more in one cell. Twice the atoms moved GeSe₂'s by −1 ± 3%.", "at_300_k_w_per_m_k": 0.144, "its_standard_error_over_the_cells": 0.003, "by_cell_at_300_k_w_per_m_k": {"1": 0.133, "2": 0.14, "3": 0.145, "4": 0.151, "5": 0.148, "6": 0.145}, "thermal_diffusivity_at_300_k_mm2_per_s": 0.105, "by_temperature_w_per_m_k": {"100 K": 0.13, "150 K": 0.137, "200 K": 0.141, "250 K": 0.143, "300 K": 0.144, "400 K": 0.145, "500 K": 0.145, "600 K": 0.146}}, "minimum_thermal_conductivity": {"method": "Cahill and Pohl's formula, for comparison, with the speeds of sound from Voigt's averages of VASP's r²SCAN+rVV10 elastic constants. For those a learned potential proposed how the ions follow a strain.", "known_error": "It reads high. For about 35 chalcogenides, the value at 300 K was a median 1.3 times the measured one, and 1.1 to 2.1 for eight in ten. Such cells' Young's moduli average about 14% under the measured ones, so the speeds are probably a little low.", "longitudinal_and_transverse_speeds_km_per_s": [2.34, 1.24], "at_300_k_w_per_m_k": 0.29, "at_high_temperature_w_per_m_k": 0.29}, "thermodynamics": {"method": "Our harmonic sums over the same r²SCAN+rVV10 modes of our DFT code, at constant volume.", "known_error": "They weren't checked against measurements. They leave out anharmonicity, expansion, the glass transition and the configurational entropy.", "heat_capacity_j_per_g_k": {"100 K": 0.24, "150 K": 0.292, "200 K": 0.322, "250 K": 0.339, "300 K": 0.349, "400 K": 0.36, "500 K": 0.366, "600 K": 0.369}, "vibrational_entropy_at_300_k_j_per_k_and_mole_of_atoms": 38.7, "zero_point_energy_mev_per_atom": 31.6}, "vibrations": {"method": "Our sums over the same harmonic r²SCAN+rVV10 modes and Allen–Feldman diffusivities of our DFT code, with the cells pooled. A participation ratio is 1 where all atoms share a mode's energy equally.", "known_error": "They weren't checked against measurements. In four cells of various glasses, VASP's wavenumbers agreed within about 5 cm⁻¹ (root mean square). So small a cell describes the lowest band poorly, and overstates a localised mode's participation ratio.", "columns": ["per cent of the modes", "their mean diffusivity in mm²/s", "per cent of the conductivity at 300 K", "their mean participation ratio at Γ", "per cent of the infrared intensity at Γ, by the Born charges of cells 1, 2, 3, 5 and 6"], "by_wavenumber_per_cm": {"0 to 50": [15.7, 0.276, 44.3, 0.35, 1.3], "50 to 100": [22.1, 0.157, 35.2, 0.4, 4.2], "100 to 150": [16.8, 0.084, 14.1, 0.32, 6.7], "150 to 200": [8.4, 0.025, 2.1, 0.13, 5.1], "200 to 250": [9.6, 0.012, 1.1, 0.08, 12.1], "250 to 300": [10.2, 0.015, 1.4, 0.08, 17.7], "300 to 350": [5.5, 0.014, 0.6, 0.06, 19.1], "350 to 400": [8.2, 0.017, 1.1, 0.06, 26.3], "400 to 450": [2.4, 0.007, 0.1, 0.03, 6.4], "450 to 500": [0.9, 0.0, 0.0, 0.02, 1.1], "500 to 550": [0.1, 0.0, 0.0, 0.02, 0.0]}}, "dielectric_response": {"method": "Perturbation theory in r²SCAN+rVV10 by our DFT code, on one shifted k-point, with the ions' part from the harmonic modes at Γ. One soft mode can dominate that part in a cell, so these are medians over cells 1, 2, 3, 5 and 6.", "known_error": "These weren't checked against measurements, and defect levels in a quenched cell's gap can inflate them. In 99 chalcogenide cells the electronic constant was a median 6% above that of a method in VASP, and the static one 9%. In cell 2, the program warned that the k-points may be too few for this response.", "electronic_dielectric_constant": 6.61, "static_dielectric_constant": 9.19, "mean_born_charges_e": {"Ag": 0.88, "Ge": 2.53, "S": -0.94, "Se": -0.42}}, "run_times": ["r²SCAN+rVV10 relaxation, perturbation theory with a field and Allen–Feldman sums in our DFT code, 5 runs (99 to 101 atoms): 1,943 to 3,116 s each on 16 vCPUs (AMD EPYC).", "r²SCAN+rVV10 relaxation, perturbation theory and Allen–Feldman sums in our DFT code (101 atoms): 2,997 s on 16 vCPUs (AMD EPYC)."]}